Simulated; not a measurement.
{"formula": "Y8ZnGe3Te4", "space_group": "R-3m", "property": "electric field gradients and quadrupole couplings", "method": {"name": "r²SCAN+rVV10", "program": "dft", "known_error": "In our tests on 74 crystals, none a known magnet or with a U, 83 quadrupole couplings lay typically 10% from the measured ones, but small ones can be far off, and in four salts with nearly degenerate d orbitals Fe's Mössbauer splittings were mostly 1.6 to 3 times too large."}, "notes": ["The gradients are for atoms at rest. Vzz is the tensor's principal value of largest size. A coupling is the size of eQVzz/h, for the isotope's tabulated quadrupole moment Q (Stone, IAEA, INDC(NDS)-0833, 2021). A site's number counts its element's sites in the structure's order.", "Spin–orbit coupling is left out, which can move the gradients at and beside Te. In our tests it moved some heavy elements' by next to nothing, and Bi's in Bi₂Se₃ by over half.", "The remaining notes are on the crystal's structure and ground state.", "r²SCAN+rVV10 can give a metal moments that are too large, or that the real one lacks, and can choose the wrong order."], "caution": "Some of these results are doubtful; see the notes after them.", "values": {"sites": {"Y1": {"Vzz_1e21_V_per_m2": 0.69, "asymmetry": 0.18}, "Y2": {"Vzz_1e21_V_per_m2": 2.42, "asymmetry": 0.14}, "Zn": {"Vzz_1e21_V_per_m2": -1.77, "asymmetry": 0.07, "Vzz_axis": "at 76° to its shortest bond (to Y)", "isotope": "67Zn", "quadrupole_coupling_size_MHz": 5.21, "highest_NQR_line_MHz": 1.56}, "Ge": {"Vzz_1e21_V_per_m2": 2.75, "asymmetry": 0.81, "isotope": "73Ge", "quadrupole_coupling_size_MHz": 13.0, "highest_NQR_line_MHz": 2.05}, "Te1": {"Vzz_1e21_V_per_m2": 1.04, "asymmetry": 0.12}, "Te2": {"Vzz_1e21_V_per_m2": 2.25, "asymmetry": 0.9}}}, "structure": {"cell": {"a": 8.438, "c": 21.265}, "sites": [["Y", "6c", 0, 0, 0.2607], ["Y", "18h", 0.1635, 0.8365, 0.5917], ["Zn", "3a", 0, 0, 0], ["Ge", "9e", 0.5, 0, 0], ["Te", "3b", 0, 0, 0.5], ["Te", "9d", 0.5, 0, 0.5]], "relaxed_in": "r²SCAN+rVV10", "starting_structure": "a calculated one from the Alexandria database"}, "ground_state": {"method": "r²SCAN+rVV10", "program": "dft", "energy_above_hull_meV_per_atom": 63, "magnetic_order": "antiferromagnetic"}, "notes_on_the_results": {"notes": ["At Zn, a coarser mesh of k-points changes the gradient by 19%.", "At Y1, Y2, Ge, Te1 and Te2, a coarser mesh of k-points may change the gradient by up to a quarter, or by 0.04 × 10²¹ V/m² where it is small.", "The gradients are those of the magnetic state, whose order, uneven filling of the orbitals or slight distortion can give a site a gradient or an asymmetry that the structure's symmetry forbids. Where it makes a site's atoms differ, the largest is given. Vzz runs from +2.44 to +2.75 at Ge and from −1.87 to +2.25 at Te2. An NQR line leaves out the hyperfine field of that order, which would split it.", "Where the asymmetry is near 1, Vzz's sign and axis say little."]}, "run_times": {"this_property": ["r²SCAN+rVV10 single point with electric field gradients, 2 runs (32 atoms, spin-polarised): 3.5 min (75 k-points) and 5.7 min (108 k-points) on 16 vCPUs (Intel Xeon)."]}}